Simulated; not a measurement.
{"formula": "Ti4Zn2In3", "space_group": "C2/m", "property": "plasma frequency and Fermi velocity", "method": {"name": "r²SCAN", "program": "The DFT code and BoltzTraP2 26.3.1", "known_error": "In our tests on 28 metals, its plasma frequencies missed the measured ones by 13% in the median and were mostly too high, most of all in the magnets Fe and FeSn, at 1.7 and 2.6 times the measured."}, "notes": ["BoltzTraP2 interpolated the bands from 1352 irreducible k-points. The sums over the Fermi surface are at 300 K, without spin–orbit coupling. The plasma frequency is Drude's, unscreened. All electrons are taken to have one mean free path λ, which isn't calculated. Correlations that make electrons heavier are left out.", "These are the figures of the magnetic order that is given, and can change much with that order.", "The remaining notes are on the crystal's structure and ground state.", "r²SCAN can give a metal moments that are too large, or that the real one lacks, and can choose the wrong order."], "structure": {"cell": {"a": 9.555, "b": 4.02, "c": 8.894, "beta": 107.54}, "sites": [["Ti", "4i", 0.0195, 0, 0.6799], ["Ti", "4i", 0.3241, 0, 0.1123], ["Zn", "4i", 0.3486, 0, 0.7882], ["In", "2a", 0, 0, 0], ["In", "4i", 0.3269, 0, 0.441]], "relaxed_in": "r²SCAN", "starting_structure": "a calculated one from the Alexandria database"}, "values": {"plasma_frequency_eV": 2.01, "rms_fermi_velocity_1e5_m_per_s": 2.73, "resistivity_times_mean_free_path_1e-16_ohm_m2": 35.8, "lowest_plasma_frequency_eV": 1.38, "highest_plasma_frequency_eV": 2.44, "resistivity_times_mean_free_path_along_best_axis_1e-16_ohm_m2": 25.2, "resistivity_times_mean_free_path_along_worst_axis_1e-16_ohm_m2": 65.7}, "ground_state": {"method": "r²SCAN", "program": "dft", "energy_above_hull_meV_per_atom": 118, "magnetic_order": "antiferromagnetic"}, "notes_on_the_results": {"notes": ["The plasma frequency is 2.44 eV along b, 2.06 at 15° from the normal to the ab plane and 1.38 at 15° from a, with a root mean square of 2.01. On their own k-mesh, these sums have 0.38 states per eV and atom at the Fermi level.", "The resistivity times λ is 25.2 × 10⁻¹⁶ Ω m² along b, 34.6 at 14° from the normal to the ab plane and 65.7 at 14° from a, with a harmonic mean of 35.8."]}, "run_times": {"this_property": ["r²SCAN single point with band energies, 8 runs (18 atoms, 288 k-points, spin-polarised): from 30 s (bands at 69 k-points) to 2.9 min (bands at 514 k-points) on 16 vCPUs, summing to 12 min.", "BoltzTraP2, band interpolation and Boltzmann transport, 4 runs (18 atoms, 20 bands): from 4 s (69 irreducible k-points) to 12 s (1,352 irreducible k-points) on 4 vCPUs (Intel Xeon), summing to 25 s.", "Together these used 3.3 vCPU-hours."]}}